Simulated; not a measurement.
{"formula": "CsRbTlBi", "space_group": "Imm2", "property": "plasma frequency and Fermi velocity", "method": {"name": "r²SCAN+rVV10", "program": "The DFT code and BoltzTraP2 26.3.1", "known_error": "In our tests on 28 metals, its plasma frequencies missed the measured ones by 13% in the median and were mostly too high, most of all in the magnets Fe and FeSn, at 1.7 and 2.6 times the measured."}, "notes": ["BoltzTraP2 interpolated the bands from 503 irreducible k-points. The sums over the Fermi surface are at 300 K, without spin–orbit coupling. The plasma frequency is Drude's, unscreened. All electrons are taken to have one mean free path λ, which isn't calculated. Correlations that make electrons heavier are left out."], "caution": "Some of these results are doubtful; see the notes after them.", "values": {"plasma_frequency_eV": 0.46, "rms_fermi_velocity_1e5_m_per_s": 1.72, "resistivity_times_mean_free_path_1e-16_ohm_m2": 425, "lowest_plasma_frequency_eV": 0.31, "highest_plasma_frequency_eV": 0.54, "resistivity_times_mean_free_path_along_best_axis_1e-16_ohm_m2": 322, "resistivity_times_mean_free_path_along_worst_axis_1e-16_ohm_m2": 868}, "structure": {"cell": {"a": 4.789, "b": 6.261, "c": 11.559}, "sites": [["Cs", "2a", 0, 0, 0], ["Rb", "2b", 0, 0.5, 0.1908], ["Tl", "2b", 0, 0.5, 0.762], ["Bi", "2a", 0, 0, 0.4283]], "relaxed_in": "r²SCAN+rVV10", "starting_structure": "a calculated one from the Alexandria database"}, "ground_state": {"method": "r²SCAN+rVV10", "program": "dft", "energy_above_hull_meV_per_atom": 12, "magnetic_order": "none"}, "notes_on_the_results": {"notes": ["The plasma frequency is 0.54 eV along a, 0.50 along c and 0.31 along b, with a root mean square of 0.46. On their own k-mesh, these sums have 0.12 states per eV and atom at the Fermi level.", "The resistivity times λ is 322 × 10⁻¹⁶ Ω m² along a, 356 along c and 868 along b, with a harmonic mean of 425.", "In this method it has few carriers, whose number rests on a slight overlap of the bands, so these figures are only rough.", "The remaining notes are on the crystal's structure and ground state.", "The ground state's bands, in r²SCAN+rVV10, touch or overlap only slightly, and that functional can close a real gap.", "Spin–orbit coupling takes the ground state's density of states at the Fermi level from 0.14 to 0.34 per eV per atom."]}, "run_times": {"this_property": ["r²SCAN+rVV10 single point with band energies (4 atoms, 256 k-points, bands at 77 k-points): 22 s on 4 vCPUs (Intel Xeon).", "r²SCAN+rVV10 single point with band energies, 4 runs (4 atoms, 256 k-points): from 10 s (bands at 202 k-points) to 24 s (bands at 320 k-points) on 16 vCPUs (Intel Xeon), summing to 65 s.", "BoltzTraP2, band interpolation and Boltzmann transport, 3 runs (4 atoms, 2 bands): from 3 s (77 irreducible k-points) to 3 s (503 irreducible k-points) on 4 vCPUs (AMD EPYC), summing to 9 s.", "Together these used 19 vCPU-minutes."]}}